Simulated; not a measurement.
{"pair": "C–Zn", "atomic_numbers": [6, 30], "series": ["Short-range repulsion between C and another atom", "Short-range repulsion between Zn and another atom"], "about": "The energy of two neutral atoms as they're pushed together, over that of the separate atoms in the same method. It sets how an ion scatters and slows in plasma etching, sputtering and implantation. Each value is that of the lowest electronic state found with the nuclei at rest. A real collision can be too fast to stay in that state, and can eject electrons, and in a solid the neighbours change the last few eV.", "method": "All-electron calculations in PySCF, spin-unrestricted, with scalar relativity (spin-free X2C), Gaussian nuclei, density fitting and no spin–orbit coupling. The basis is Dyall's uncontracted all-electron triple-zeta one, to which we added even-tempered diffuse functions, and d and f functions in its gaps. It has no counterpoise correction. Of the functionals, r²SCAN is the main one, and only ωB97M-V has a term for dispersion.", "search": "At each distance r²SCAN searched the spins and the numbers of filled σ, π, δ and φ orbitals, in the like double-zeta basis, with real orbitals and the symmetry C2v. It moved one electron at a time, tried the neighbouring distances' configurations and orbitals, and tried opposite spins on the two atoms. The other methods ranked up to twelve of its configurations within 2 eV of its lowest, in that basis. Its own lowest few and each of theirs were then run in the triple-zeta basis, where each method gives its lowest. They all start from r²SCAN's orbitals, so they can miss a state that it puts higher or lacks, as where Hartree–Fock would part the two spins further, or slide into another of the same symmetry. No solution's stability was tested, so one may be a saddle point, and too high. For each free atom, up to eight within 2 eV were run in every method. A d-block atom was also run from every high-spin filling of its s and d orbitals, and of their hybrids. Under about 100 eV, Hartree–Fock then made a like search of its own for the pair, and gives the lower of its two results. MP2 and CCSD(T) weren't run on that search's states.", "correlated_methods": "CCSD(T) is unrestricted MP2 in the triple-zeta basis, plus the difference between CCSD(T) and MP2 in the double-zeta one, without its highest empty orbitals. For the pair it's the lowest over the configurations that are lowest in r²SCAN, ωB97M-V or MP2. A run with an amplitude over 0.6 has broken down, and isn't counted, for the pair or for an atom. CCSD(T) also needs the same Hartree–Fock determinant in both bases. So under 100 eV it isn't given where a jump in the difference between their MP2 correlation energies suggests otherwise, as at about 0.2% of points. MP2 and CCSD(T) correlate all 36 electrons.", "formulas": "ZBL, Kr–C and Molière aren't calculations of this pair. They're the general screened Coulomb formulas that simulators of sputtering and implantation use, with the last two on Firsov's screening length, as in SDTrimSP's manual (Mutzke et al., report IPP 2019-02).", "numerical_checks": "A sample of 89 pairs was searched again, about twice as widely. Atoms with open d shells are the hardest to search, and there is one such atom in 39 of those pairs, and two in 14. Of the sample's 1845 distances, the second search was over 0.05 eV lower at 5 (at worst by 0.08 eV, for Mg–La at 2.2 Å, or 4% of its energy of 2.11 eV), and the first at 4 (at worst by 0.12 eV, for Br–Zr at 2 Å, or 7.1% of its energy of -1.67 eV). At 24 test geometries of 12 pairs, a much finer grid, exact integrals on the same density, and dropping fewer nearly dependent functions each moved r²SCAN's repulsion by at most 0.004 eV, and at most 0.7%.", "lab_check": "This sort of pair hasn't been checked against measurements, which we have only for pairs of noble gases. Pairs of noble gases missed our check against 26 curves of 14 pairs, which were fitted to the scattering of fast beams between 1954 and 1974, and mostly come from one review (Leonas, Sov. Phys. Usp. 15, 266 (1973)). At the middles of those curves, from 0.4 to 78 eV, r²SCAN's closest approach is off by a mean 5.4% (the mark was 5%, the signed mean is +3.7% and the worst 13%), CCSD(T)'s by 5.4% and the ZBL formula's by 9.7%. In its changes between pairs, of a mean 0.61 Å, r²SCAN is off by 21% (the mark was a third), with the right sign in 219 of the 222 over 0.1 Å.", "free_atoms_in_r²SCAN": {"C": {"spin": 2, "highest_filled_level_eV": -6.57}, "Zn": {"spin": 0, "highest_filled_level_eV": -6.22}}, "energies_eV": [{"distance_Å": 0.125, "r²SCAN": 8704.0, "LDA": 8698.0, "PBE0": 8703.6, "ωB97M-V": 8705.6, "Hartree–Fock": 8706.0, "MP2": 8705.5, "CCSD(T)": 8704.7, "ZBL": 8718.7, "Kr–C": 8857.3, "Molière": 8476.6}, {"distance_Å": 0.15, "r²SCAN": 6293.4, "LDA": 6287.8, "PBE0": 6293.0, "ωB97M-V": 6294.8, "Hartree–Fock": 6294.6, "MP2": 6294.7, "CCSD(T)": 6293.7, "ZBL": 6348.8, "Kr–C": 6460.8, "Molière": 6192.3}, {"distance_Å": 0.2, "r²SCAN": 3565.7, "LDA": 3561.3, "PBE0": 3565.5, "ωB97M-V": 3566.7, "Hartree–Fock": 3565.2, "MP2": 3566.1, "CCSD(T)": 3565.1, "ZBL": 3697.5, "Kr–C": 3795.4, "Molière": 3656.2}, {"distance_Å": 0.25, "r²SCAN": 2201.3, "LDA": 2197.3, "PBE0": 2201.1, "ωB97M-V": 2202.2, "Hartree–Fock": 2200.3, "MP2": 2201.5, "CCSD(T)": 2200.6, "ZBL": 2336.0, "Kr–C": 2429.5, "Molière": 2367.4}, {"distance_Å": 0.3, "r²SCAN": 1460.4, "LDA": 1456.4, "PBE0": 1460.3, "ωB97M-V": 1461.4, "Hartree–Fock": 1460.0, "MP2": 1461.0, "CCSD(T)": 1460.2, "ZBL": 1558.2, "Kr–C": 1644.2, "Molière": 1632.9}, {"distance_Å": 0.35, "r²SCAN": 1022.0, "LDA": 1018.0, "PBE0": 1022.1, "ωB97M-V": 1023.2, "Hartree–Fock": 1022.9, "MP2": 1023.4, "CCSD(T)": 1022.7, "ZBL": 1081.7, "Kr–C": 1157.1, "Molière": 1178.7}, {"distance_Å": 0.4, "r²SCAN": 734.0, "LDA": 730.1, "PBE0": 734.3, "ωB97M-V": 735.4, "Hartree–Fock": 736.8, "MP2": 736.0, "CCSD(T)": 735.7, "ZBL": 774.7, "Kr–C": 838.4, "Molière": 879.9}, {"distance_Å": 0.45, "r²SCAN": 527.7, "LDA": 524.4, "PBE0": 528.1, "ωB97M-V": 529.0, "Hartree–Fock": 530.5, "MP2": 529.4, "CCSD(T)": 529.4, "ZBL": 568.9, "Kr–C": 621.6, "Molière": 673.6}, {"distance_Å": 0.5, "r²SCAN": 376.9, "LDA": 374.4, "PBE0": 377.1, "ωB97M-V": 377.8, "Hartree–Fock": 378.0, "MP2": 377.9, "CCSD(T)": 377.8, "ZBL": 426.5, "Kr–C": 469.6, "Molière": 525.6}, {"distance_Å": 0.6, "r²SCAN": 200.2, "LDA": 198.4, "PBE0": 200.5, "ωB97M-V": 200.9, "Hartree–Fock": 201.2, "MP2": 200.9, "CCSD(T)": 200.9, "ZBL": 252.0, "Kr–C": 280.4, "Molière": 333.5}, {"distance_Å": 0.7, "r²SCAN": 113.9, "LDA": 112.3, "PBE0": 114.2, "ωB97M-V": 114.5, "Hartree–Fock": 115.3, "MP2": 114.5, "CCSD(T)": 114.6, "ZBL": 156.7, "Kr–C": 175.6, "Molière": 219.8}, {"distance_Å": 0.8, "r²SCAN": 68.51, "LDA": 67.2, "PBE0": 68.93, "ωB97M-V": 69.23, "Hartree–Fock": 70.34, "MP2": 68.99, "CCSD(T)": 69.38, "ZBL": 101.3, "Kr–C": 114.1, "Molière": 148.5}, {"distance_Å": 0.9, "r²SCAN": 42.71, "LDA": 41.46, "PBE0": 43.14, "ωB97M-V": 43.39, "Hartree–Fock": 44.91, "MP2": 43.16, "CCSD(T)": 43.62, "ZBL": 67.38, "Kr–C": 76.35, "Molière": 102.1}, {"distance_Å": 1.0, "r²SCAN": 26.81, "LDA": 25.56, "PBE0": 27.31, "ωB97M-V": 27.56, "Hartree–Fock": 29.46, "MP2": 27.4, "CCSD(T)": 27.87, "ZBL": 45.9, "Kr–C": 52.31, "Molière": 71.19}, {"distance_Å": 1.1, "r²SCAN": 16.46, "LDA": 15.29, "PBE0": 16.99, "ωB97M-V": 17.25, "Hartree–Fock": 19.63, "MP2": 17.24, "CCSD(T)": 17.51, "ZBL": 31.88, "Kr–C": 36.52, "Molière": 50.16}, {"distance_Å": 1.2, "r²SCAN": 9.668, "LDA": 8.58, "PBE0": 10.18, "ωB97M-V": 10.48, "Hartree–Fock": 12.63, "MP2": 10.17, "CCSD(T)": 10.64, "ZBL": 22.51, "Kr–C": 25.89, "Molière": 35.64}, {"distance_Å": 1.3, "r²SCAN": 5.235, "LDA": 4.246, "PBE0": 5.712, "ωB97M-V": 6.029, "Hartree–Fock": 7.749, "MP2": 5.653, "CCSD(T)": 6.099, "ZBL": 16.13, "Kr–C": 18.58, "Molière": 25.5}, {"distance_Å": 1.4, "r²SCAN": 2.393, "LDA": 1.505, "PBE0": 2.819, "ωB97M-V": 3.149, "Hartree–Fock": 4.445, "MP2": 3.326, "CCSD(T)": 3.298, "ZBL": 11.71, "Kr–C": 13.46, "Molière": 18.36}, {"distance_Å": 1.5, "r²SCAN": 0.614, "LDA": -0.176, "PBE0": 0.987, "ωB97M-V": 1.322, "Hartree–Fock": 2.263, "MP2": 1.494, "CCSD(T)": 1.441, "ZBL": 8.604, "Kr–C": 9.837, "Molière": 13.28}, {"distance_Å": 1.6, "r²SCAN": -0.457, "LDA": -1.158, "PBE0": -0.133, "ωB97M-V": 0.202, "Hartree–Fock": 0.869, "MP2": 0.376, "CCSD(T)": 0.298, "ZBL": 6.392, "Kr–C": 7.236, "Molière": 9.653}, {"distance_Å": 1.8, "r²SCAN": -1.359, "LDA": -1.918, "PBE0": -1.114, "ωB97M-V": -0.794, "Hartree–Fock": -0.457, "MP2": -0.592, "CCSD(T)": -0.718, "ZBL": 3.637, "Kr–C": 3.979, "Molière": 5.157}], "closest_approach": {"about": "The turning point of a head-on collision with that energy in the centre-of-mass frame, by interpolating each method's energies.", "values": [{"energy_eV": 1, "distance_Å": {"r²SCAN": 1.474, "LDA": 1.425, "PBE0": 1.499, "ωB97M-V": 1.524, "Hartree–Fock": 1.588, "MP2": 1.538, "CCSD(T)": 1.533, "ZBL": 2.312, "Kr–C": 2.282, "Molière": 2.341}, "formulas'_errors_in_%_of_r²SCAN's_distance": {"ZBL": 56.9, "Kr–C": 54.8, "Molière": 58.9}, "of_the_methods_but_Hartree–Fock": {"spread_in_%_of_r²SCAN's_distance": 7.6, "against_ZBL": "all stop the atoms closer together"}}, {"energy_eV": 3, "distance_Å": {"r²SCAN": 1.374, "LDA": 1.34, "PBE0": 1.392, "ωB97M-V": 1.407, "Hartree–Fock": 1.461, "MP2": 1.416, "CCSD(T)": 1.413, "ZBL": 1.872, "Kr–C": 1.896, "Molière": 1.976}, "formulas'_errors_in_%_of_r²SCAN's_distance": {"ZBL": 36.2, "Kr–C": 38.0, "Molière": 43.8}, "of_the_methods_but_Hartree–Fock": {"spread_in_%_of_r²SCAN's_distance": 5.5, "against_ZBL": "all stop the atoms closer together"}}, {"energy_eV": 10, "distance_Å": {"r²SCAN": 1.194, "LDA": 1.175, "PBE0": 1.203, "ωB97M-V": 1.209, "Hartree–Fock": 1.249, "MP2": 1.203, "CCSD(T)": 1.212, "ZBL": 1.451, "Kr–C": 1.495, "Molière": 1.589}, "formulas'_errors_in_%_of_r²SCAN's_distance": {"ZBL": 21.5, "Kr–C": 25.2, "Molière": 33.1}, "of_the_methods_but_Hartree–Fock": {"spread_in_%_of_r²SCAN's_distance": 3.1, "against_ZBL": "all stop the atoms closer together"}}, {"energy_eV": 30, "distance_Å": {"r²SCAN": 0.976, "LDA": 0.967, "PBE0": 0.98, "ωB97M-V": 0.981, "Hartree–Fock": 0.996, "MP2": 0.98, "CCSD(T)": 0.984, "ZBL": 1.117, "Kr–C": 1.157, "Molière": 1.251}, "formulas'_errors_in_%_of_r²SCAN's_distance": {"ZBL": 14.4, "Kr–C": 18.5, "Molière": 28.2}, "of_the_methods_but_Hartree–Fock": {"spread_in_%_of_r²SCAN's_distance": 1.7, "against_ZBL": "all stop the atoms closer together"}}, {"energy_eV": 100, "distance_Å": {"r²SCAN": 0.725, "LDA": 0.722, "PBE0": 0.725, "ωB97M-V": 0.726, "Hartree–Fock": 0.728, "MP2": 0.726, "CCSD(T)": 0.726, "ZBL": 0.803, "Kr–C": 0.832, "Molière": 0.906}, "formulas'_errors_in_%_of_r²SCAN's_distance": {"ZBL": 10.8, "Kr–C": 14.8, "Molière": 25.0}, "of_the_methods_but_Hartree–Fock": {"spread_in_%_of_r²SCAN's_distance": 0.6, "against_ZBL": "all stop the atoms closer together"}}, {"energy_eV": 300, "distance_Å": {"r²SCAN": 0.535, "LDA": 0.534, "PBE0": 0.535, "ωB97M-V": 0.535, "Hartree–Fock": 0.535, "MP2": 0.535, "CCSD(T)": 0.535, "ZBL": 0.566, "Kr–C": 0.586, "Molière": 0.625}, "formulas'_errors_in_%_of_r²SCAN's_distance": {"ZBL": 5.8, "Kr–C": 9.6, "Molière": 16.8}, "of_the_methods_but_Hartree–Fock": {"spread_in_%_of_r²SCAN's_distance": 0.3, "against_ZBL": "all stop the atoms closer together"}}, {"energy_eV": 1000, "distance_Å": {"r²SCAN": 0.3532, "LDA": 0.3526, "PBE0": 0.3532, "ωB97M-V": 0.3534, "Hartree–Fock": 0.3533, "MP2": 0.3534, "CCSD(T)": 0.3533, "ZBL": 0.3614, "Kr–C": 0.3722, "Molière": 0.3775}, "formulas'_errors_in_%_of_r²SCAN's_distance": {"ZBL": 2.3, "Kr–C": 5.4, "Molière": 6.9}, "of_the_methods_but_Hartree–Fock": {"spread_in_%_of_r²SCAN's_distance": 0.2, "against_ZBL": "all stop the atoms closer together"}}, {"energy_eV": 3000, "distance_Å": {"r²SCAN": 0.217, "LDA": 0.2169, "PBE0": 0.217, "ωB97M-V": 0.2171, "Hartree–Fock": 0.217, "MP2": 0.217, "CCSD(T)": 0.217, "ZBL": 0.2219, "Kr–C": 0.2254, "Molière": 0.2217}, "formulas'_errors_in_%_of_r²SCAN's_distance": {"ZBL": 2.2, "Kr–C": 3.9, "Molière": 2.1}, "of_the_methods_but_Hartree–Fock": {"spread_in_%_of_r²SCAN's_distance": 0.1, "against_ZBL": "all stop the atoms closer together"}}]}, "momentum_transfer_cross_section": {"about": "The classical scattering integral of 1 − cos θ over the impact area, at that energy in the centre-of-mass frame, by our own quadrature. A calculated curve counts only where it's positive, so the pair's attraction is left out. The nuclear stopping is the energy that the moving atom loses to one at rest, integrated over the impact area, and so is that area times half its loss in a head-on collision. It's for the elements' mean masses, and leaves out electronic stopping.", "values": [{"energy_eV": 100, "area_Å²": {"r²SCAN": 2.02, "LDA": 2.01, "PBE0": 2.03, "ωB97M-V": 2.03, "Hartree–Fock": 2.06, "MP2": 2.03, "CCSD(T)": 2.04, "ZBL": 2.51, "Kr–C": 2.7, "Molière": 3.2}, "formulas'_errors_in_%_of_r²SCAN's_area": {"ZBL": 24.0, "Kr–C": 33.4, "Molière": 58.2}, "nuclear_stopping": {"C on Zn": {"energy_in_the_laboratory_eV": 118, "eV_Å²": {"r²SCAN": 62.9, "ZBL": 78.0}}, "Zn on C": {"energy_in_the_laboratory_eV": 644, "eV_Å²": {"r²SCAN": 342.0, "ZBL": 424.0}}}}, {"energy_eV": 300, "area_Å²": {"r²SCAN": 1.12, "LDA": 1.11, "PBE0": 1.12, "ωB97M-V": 1.12, "Hartree–Fock": 1.12, "MP2": 1.12, "CCSD(T)": 1.12, "ZBL": 1.3, "Kr–C": 1.4, "Molière": 1.63}, "formulas'_errors_in_%_of_r²SCAN's_area": {"ZBL": 16.4, "Kr–C": 25.2, "Molière": 46.0}, "nuclear_stopping": {"C on Zn": {"energy_in_the_laboratory_eV": 355, "eV_Å²": {"r²SCAN": 104.0, "ZBL": 121.0}}, "Zn on C": {"energy_in_the_laboratory_eV": 1933, "eV_Å²": {"r²SCAN": 567.0, "ZBL": 660.0}}}}, {"energy_eV": 1000, "area_Å²": {"r²SCAN": 0.533, "LDA": 0.531, "PBE0": 0.533, "ωB97M-V": 0.534, "Hartree–Fock": 0.534, "MP2": 0.534, "CCSD(T)": 0.534, "ZBL": 0.564, "Kr–C": 0.603, "Molière": 0.651}, "formulas'_errors_in_%_of_r²SCAN's_area": {"ZBL": 5.8, "Kr–C": 13.1, "Molière": 22.2}, "nuclear_stopping": {"C on Zn": {"energy_in_the_laboratory_eV": 1184, "eV_Å²": {"r²SCAN": 165.0, "ZBL": 175.0}}, "Zn on C": {"energy_in_the_laboratory_eV": 6443, "eV_Å²": {"r²SCAN": 901.0, "ZBL": 953.0}}}}, {"energy_eV": 3000, "area_Å²": {"r²SCAN": 0.22, "LDA": 0.219, "PBE0": 0.22, "ωB97M-V": 0.22, "Hartree–Fock": 0.22, "MP2": 0.22, "CCSD(T)": 0.22, "ZBL": 0.231, "Kr–C": 0.242, "Molière": 0.242}, "formulas'_errors_in_%_of_r²SCAN's_area": {"ZBL": 5.0, "Kr–C": 10.0, "Molière": 10.0}, "nuclear_stopping": {"C on Zn": {"energy_in_the_laboratory_eV": 3551, "eV_Å²": {"r²SCAN": 205.0, "ZBL": 215.0}}, "Zn on C": {"energy_in_the_laboratory_eV": 19330, "eV_Å²": {"r²SCAN": 1110.0, "ZBL": 1170.0}}}}]}, "electronic_states": {"about": "In r²SCAN. The screening is the energy as a share of the bare nuclei's repulsion. The spin is the excess of electrons with one spin over those with the other, or 2S. Where S² is well over S(S + 1), the determinant mixes several spin states, and its spin needn't be the true ground state's. Other methods' spins are given where their lowest configuration's differs. A dipole is positive if the second atom's end is. The next configuration's energy is over the lowest's, and is given only where one that was run lies within 1 eV. It has to differ in its numbers of σ, π, δ or φ electrons, or of doubly filled orbitals.", "values": [{"distance_Å": 0.125, "screening": 0.42, "electrons": "16 σ, 16 π, 4 δ", "spin": 0, "S²": 0.0, "highest_filled_level_eV": -8.34, "dipole_D": -0.34, "starts_tried": 4}, {"distance_Å": 0.15, "screening": 0.364, "electrons": "16 σ, 16 π, 4 δ", "spin": 0, "S²": 0.0, "highest_filled_level_eV": -7.95, "dipole_D": 0.02, "starts_tried": 5}, {"distance_Å": 0.2, "screening": 0.275, "electrons": "16 σ, 16 π, 4 δ", "spin": 0, "S²": 0.0, "highest_filled_level_eV": -7.52, "dipole_D": 0.12, "starts_tried": 5}, {"distance_Å": 0.25, "screening": 0.212, "electrons": "16 σ, 16 π, 4 δ", "spin": 0, "S²": 0.0, "highest_filled_level_eV": -7.5, "dipole_D": -0.14, "starts_tried": 5}, {"distance_Å": 0.3, "screening": 0.169, "electrons": "16 σ, 16 π, 4 δ", "spin": 0, "S²": 0.0, "highest_filled_level_eV": -7.58, "dipole_D": -0.49, "starts_tried": 5}, {"distance_Å": 0.35, "screening": 0.138, "electrons": "16 σ, 16 π, 4 δ", "spin": 0, "S²": 0.0, "highest_filled_level_eV": -7.61, "dipole_D": -0.87, "starts_tried": 6}, {"distance_Å": 0.4, "screening": 0.113, "electrons": "16 σ, 16 π, 4 δ", "spin": 0, "S²": 0.0, "highest_filled_level_eV": -7.5, "dipole_D": -1.05, "starts_tried": 6}, {"distance_Å": 0.45, "screening": 0.0916, "electrons": "17 σ, 15 π, 4 δ", "spin": 2, "S²": 2.01, "highest_filled_level_eV": -6.2, "dipole_D": -0.02, "next_configuration_eV": 0.69, "starts_tried": 11}, {"distance_Å": 0.5, "screening": 0.0727, "electrons": "18 σ, 14 π, 4 δ", "spin": 2, "S²": 2.01, "highest_filled_level_eV": -6.01, "dipole_D": -1.19, "next_configuration_eV": 0.55, "starts_tried": 11}, {"distance_Å": 0.6, "screening": 0.0463, "electrons": "18 σ, 14 π, 4 δ", "spin": 2, "S²": 2.01, "highest_filled_level_eV": -5.85, "dipole_D": -1.69, "next_configuration_eV": 0.38, "starts_tried": 10}, {"distance_Å": 0.7, "screening": 0.0308, "electrons": "18 σ, 14 π, 4 δ", "spin": 2, "S²": 2.01, "highest_filled_level_eV": -5.73, "dipole_D": -1.54, "next_configuration_eV": 0.05, "starts_tried": 11}, {"distance_Å": 0.8, "screening": 0.0211, "electrons": "17 σ, 15 π, 4 δ", "spin": 2, "S²": 2.01, "highest_filled_level_eV": -5.43, "dipole_D": 0.6, "next_configuration_eV": 0.13, "starts_tried": 11}, {"distance_Å": 0.9, "screening": 0.0148, "electrons": "17 σ, 15 π, 4 δ", "spin": 2, "S²": 2.01, "highest_filled_level_eV": -5.43, "dipole_D": 0.91, "next_configuration_eV": 0.09, "starts_tried": 11}, {"distance_Å": 1.0, "screening": 0.0103, "electrons": "18 σ, 14 π, 4 δ", "spin": 2, "S²": 2.01, "highest_filled_level_eV": -5.84, "dipole_D": 0.14, "next_configuration_eV": 0.13, "starts_tried": 11}, {"distance_Å": 1.1, "screening": 0.00699, "electrons": "18 σ, 14 π, 4 δ", "spin": 2, "S²": 2.01, "highest_filled_level_eV": -5.93, "dipole_D": 0.79, "next_configuration_eV": 0.44, "starts_tried": 11}, {"distance_Å": 1.2, "screening": 0.00448, "electrons": "18 σ, 14 π, 4 δ", "spin": 2, "S²": 2.02, "highest_filled_level_eV": -5.99, "dipole_D": 1.34, "next_configuration_eV": 0.78, "starts_tried": 11}, {"distance_Å": 1.3, "screening": 0.00263, "electrons": "18 σ, 14 π, 4 δ", "spin": 2, "S²": 2.03, "highest_filled_level_eV": -6.03, "dipole_D": 1.76, "starts_tried": 14}, {"distance_Å": 1.4, "screening": 0.00129, "electrons": "18 σ, 14 π, 4 δ", "spin": 2, "S²": 2.08, "highest_filled_level_eV": -6.07, "dipole_D": 2.0, "starts_tried": 14}, {"distance_Å": 1.5, "screening": 0.000355, "electrons": "18 σ, 14 π, 4 δ", "spin": 2, "S²": 2.15, "highest_filled_level_eV": -6.12, "dipole_D": 2.14, "starts_tried": 14}, {"distance_Å": 1.6, "screening": -0.000282, "electrons": "18 σ, 14 π, 4 δ", "spin": 2, "S²": 2.2, "highest_filled_level_eV": -6.19, "dipole_D": 2.24, "starts_tried": 14}, {"distance_Å": 1.8, "screening": -0.000944, "electrons": "18 σ, 14 π, 4 δ", "spin": 2, "S²": 2.24, "highest_filled_level_eV": -5.96, "dipole_D": 2.46, "starts_tried": 12}]}, "convergence_with_the_basis": [{"distance_Å": 0.2, "r²SCAN_eV": {"double_zeta": 3582.0, "triple_zeta": 3565.7, "quadruple_zeta": 3564.8}, "triple_over_quadruple_in_%": 0.0}, {"distance_Å": 0.5, "r²SCAN_eV": {"double_zeta": 380.9, "triple_zeta": 376.9, "quadruple_zeta": 376.6}, "triple_over_quadruple_in_%": 0.1}, {"distance_Å": 1.0, "r²SCAN_eV": {"double_zeta": 27.51, "triple_zeta": 26.81, "quadruple_zeta": 26.72}, "triple_over_quadruple_in_%": 0.3}, {"distance_Å": 1.4, "r²SCAN_eV": {"double_zeta": 2.557, "triple_zeta": 2.393, "quadruple_zeta": 2.378}, "triple_over_quadruple_in_%": 0.6}], "against_VASP": {"about": "How close VASP's PAW files can come. These are other runs than those above: r²SCAN without spin and with Fermi smearing of 0.3 eV, for the pair and its atoms, so that both codes treat spin and occupations alike. The values are free energies. VASP had its PBE-made files, a cubic box of 11 Å and the stated cutoff. Its error is against PySCF with all electrons, and includes those of its frozen cores, its overlapping spheres, its cutoff and its box, and that of PySCF's basis. The box's reached 3.5% in tests with Cs, at 3 eV. VASP's error is given as a percentage only where the all-electron repulsion is over 3 eV. A null is a run that didn't converge or finish, as VASP's may not where its spheres overlap far.", "values": [{"distance_Å": 0.6, "all_electrons_eV": 199.4, "VASP_eV": {"C and Zn at 400 eV": 225.2, "C_h_GW and Zn_sv_GW at 900 eV": 208.0}, "error_in_%": {"C and Zn at 400 eV": 13.0, "C_h_GW and Zn_sv_GW at 900 eV": 4.3}}, {"distance_Å": 0.7, "all_electrons_eV": 112.8, "VASP_eV": {"C and Zn at 400 eV": 134.4, "C_h_GW and Zn_sv_GW at 900 eV": 114.1}, "error_in_%": {"C and Zn at 400 eV": 19.1, "C_h_GW and Zn_sv_GW at 900 eV": 1.2}}, {"distance_Å": 0.8, "all_electrons_eV": 67.47, "VASP_eV": {"C and Zn at 400 eV": 80.87, "C_h_GW and Zn_sv_GW at 900 eV": 67.3}, "error_in_%": {"C and Zn at 400 eV": 19.9, "C_h_GW and Zn_sv_GW at 900 eV": -0.2}}, {"distance_Å": 0.9, "all_electrons_eV": 41.64, "VASP_eV": {"C and Zn at 400 eV": 49.06, "C_h_GW and Zn_sv_GW at 900 eV": 41.57}, "error_in_%": {"C and Zn at 400 eV": 17.8, "C_h_GW and Zn_sv_GW at 900 eV": -0.2}}, {"distance_Å": 1.0, "all_electrons_eV": 25.81, "VASP_eV": {"C and Zn at 400 eV": 29.91, "C_h_GW and Zn_sv_GW at 900 eV": 25.88}, "error_in_%": {"C and Zn at 400 eV": 15.9, "C_h_GW and Zn_sv_GW at 900 eV": 0.3}}, {"distance_Å": 1.1, "all_electrons_eV": 15.64, "VASP_eV": {"C and Zn at 400 eV": 17.93, "C_h_GW and Zn_sv_GW at 900 eV": 15.71}, "error_in_%": {"C and Zn at 400 eV": 14.6, "C_h_GW and Zn_sv_GW at 900 eV": 0.5}}, {"distance_Å": 1.2, "all_electrons_eV": 8.984, "VASP_eV": {"C and Zn at 400 eV": 10.21, "C_h_GW and Zn_sv_GW at 900 eV": 9.019}, "error_in_%": {"C and Zn at 400 eV": 13.7, "C_h_GW and Zn_sv_GW at 900 eV": 0.4}}, {"distance_Å": 1.3, "all_electrons_eV": 4.654, "VASP_eV": {"C and Zn at 400 eV": 5.271, "C_h_GW and Zn_sv_GW at 900 eV": 4.663}, "error_in_%": {"C and Zn at 400 eV": 13.3, "C_h_GW and Zn_sv_GW at 900 eV": 0.2}}, {"distance_Å": 1.4, "all_electrons_eV": 1.897, "VASP_eV": {"C and Zn at 400 eV": 2.182, "C_h_GW and Zn_sv_GW at 900 eV": 1.898}}, {"distance_Å": 1.5, "all_electrons_eV": 0.198, "VASP_eV": {"C and Zn at 400 eV": 0.329, "C_h_GW and Zn_sv_GW at 900 eV": 0.197}}, {"distance_Å": 1.6, "all_electrons_eV": -0.8, "VASP_eV": {"C and Zn at 400 eV": -0.739, "C_h_GW and Zn_sv_GW at 900 eV": -0.801}}, {"distance_Å": 1.8, "all_electrons_eV": -1.592, "VASP_eV": {"C and Zn at 400 eV": -1.578, "C_h_GW and Zn_sv_GW at 900 eV": -1.593}}]}, "run_times": ["a free atom's levels in PySCF, in r²SCAN and then Hartree–Fock, to choose its frozen core, 2 runs (1 atoms): 2 to 3 s each on 16 vCPUs (AMD EPYC).", "all-electron runs of a free atom in PySCF: a search of its configurations in r²SCAN, and then LDA, PBE0, ωB97M-V, Hartree–Fock, MP2 and CCSD(T), 2 runs (1 atoms): 6 to 52 s each on 16 vCPUs (AMD EPYC).", "all-electron runs of the pair at each distance in PySCF: a search of its configurations in r²SCAN, and then LDA, PBE0, ωB97M-V, Hartree–Fock, MP2 and CCSD(T) (2 atoms): 3,015 s on 16 vCPUs (AMD EPYC).", "a search of the pair's configurations, in all-electron Hartree–Fock in PySCF (2 atoms): 176 s on 16 vCPUs (AMD EPYC).", "all-electron r²SCAN single points without spin in PySCF, of the pair and its atoms (2 atoms): 47 s on 16 vCPUs (Intel Xeon)."]}